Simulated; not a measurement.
{"formula": "KDy2Cl7", "space_group": "P2_1/c", "property": "refractive index and optical absorption", "method": {"name": "r²SCAN+rVV10 by independent particles, moved to HSE06's gap, without excitons, local fields, phonons or spin–orbit coupling", "program": "our DFT code", "known_error": "We have no test with 4f electrons held in the core, and in our tests on 54 other crystals with direct gaps over 1.2 eV, it missed the refractive index measured below the gap by 3% on average."}, "notes": ["The 4f electrons of Dy are held in the core, so every transition from or to them is missing, and the real crystal can absorb light below these onsets.", "The onsets rest on HSE06's gap, which is too narrow in such halides, and leave out excitons, which lower a real edge and so take back part of that error. In our tests on five, that gap lay from 1.5 eV under the measured edge of absorption to 0.3 above it.", "The remaining notes are on the crystal's structure and ground state.", "Dy is calculated as trivalent, with its 4f electrons held in the core, so their moment and levels are left out. Its PAW file is pslibrary's, regenerated with an added f projector that was set by agreement with VASP.", "The gap in r²SCAN+rVV10 is usually too narrow, but the 4f levels that are left out, above all Pr's and Tb's, can really lie inside a wide gap, and make the real one narrower still."], "caution": "The crystal's structure or ground state is in some doubt; see the notes after the results.", "structure": {"cell": {"a": 6.82, "b": 12.525, "c": 12.459, "beta": 90.4}, "sites": [["K", "4e", 0.3018, 0.2089, 0.4591], ["Dy", "4e", 0.2097, 0.6614, 0.7532], ["Dy", "4e", 0.2872, 0.5363, 0.2626], ["Cl", "4e", 0.0153, 0.6713, 0.3349], ["Cl", "4e", 0.0627, 0.067, 0.6217], ["Cl", "4e", 0.0605, 0.0918, 0.8852], ["Cl", "4e", 0.2357, 0.6844, 0.0994], ["Cl", "4e", 0.4222, 0.5223, 0.8716], ["Cl", "4e", 0.4556, 0.5707, 0.6132], ["Cl", "4e", 0.5072, 0.7085, 0.3197]], "relaxed_in": "r²SCAN+rVV10", "starting_structure": "a measured one from the Crystallography Open Database"}, "values": {"refractive_index_at_long_wavelengths": 1.77, "electronic_permittivity": 3.13, "refractive_index_at_589_nm": 1.8, "refractive_index_at_589_nm_by_polarisation": {"nearly perpendicular to the ab plane": 1.78, "along b": 1.81, "at 5° from a": 1.81}, "birefringence_at_long_wavelengths": 0.03, "birefringence_at_589_nm": 0.033, "abbe_number": 42, "onset_of_direct_absorption_at_1_per_μm_eV": 6.0, "onset_above_band_gap_eV": 0.15, "onset_of_direct_absorption_at_10_per_μm_eV": 6.49, "direct_absorption_at_589_nm_per_μm": 0, "efficiency_of_an_ideal_solar_cell_0.5_μm_thick_by_direct_absorption_percent": 0.0}, "ground_state": {"method": "r²SCAN+rVV10", "program": "our DFT code", "energy_above_hull_meV_per_atom": 0, "magnetic_order_without_4f_moments": "none"}, "notes_on_the_results": {"notes": ["Every transition is moved up by 0.90 eV, which makes the least direct gap 5.85 eV, as in HSE06. That is also its band gap.", "The transition across r²SCAN+rVV10's least direct gap, at Γ, is forbidden or nearly so: its Kane energy 2|p|²/m is under 0.01 eV. The first transition at that point whose mean Kane energy is 1 eV or more lies 0.85 eV higher.", "Some polarisation reaches 1 per μm at 5.96 eV, and at 6.10 eV all of them do, a spread of 0.14 eV. The first polarisation lies along b and the last at 39° from a, 90° apart.", "Up to 13 eV, the mean ε₂, smoothed by 0.1 eV, has a peak of 5.8 at 8.9 eV.", "The remaining notes are on the crystal's structure and ground state.", "The crystal's relaxation moved far from the starting structure."]}, "run_times": {"this_property": ["Our DFT code, HSE06 single point with band energies (40 atoms, 6 k-points, bands at 6 k-points): 8.2 min on 32 vCPUs (AMD EPYC).", "Our DFT code, r²SCAN+rVV10 single point with independent-particle optics (40 atoms, 16 k-points, 390 bands, k·p interpolation between the k-points): 93 s on 16 vCPUs (AMD EPYC).", "Our DFT code, r²SCAN+rVV10 single point with independent-particle optics (40 atoms, 16 k-points, 1 k-point for the optics, 146 empty bands): 53 s on 16 vCPUs (AMD EPYC).", "Together these used 5.0 vCPU-hours."]}}